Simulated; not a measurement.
{"layers_of": "Mo", "formula": "Mo", "series": "Only the coverage changes.", "face": "Mo(111)", "about": "Part of a network of reactions for the thermal atomic layer deposition of Mo on itself. The slab was cut from the crystal at rev-vdW-DF2's lattice (a = 3.149 Å), and is 9.7 Å thick, with its lowest 50% of atoms held. In rev-vdW-DF2 its surface energy is 8% above that of the lowest face that was tried, (110). In rev-vdW-DF2's tests of this slab with Cl, CO and an adatom, a finer k-mesh than the energies' moved an energy of adsorption by up to 0.03 eV (1.5%), a wider cell (where the site was the same) by 0.010 eV (0.6%), and more held layers by 0.06 eV (3.7%), where the percentages are of those energies' mean size.", "method": "Plane-wave PAW DFT in our DFT code. rev-vdW-DF2 made the structures and vibrations, from starts that learned potentials proposed, and r²SCAN+rVV10, optB88-vdW and RPBE are single points on those structures. optB88-vdW is close kin to rev-vdW-DF2, so their agreement shows little. RPBE has no dispersion, so it binds large fragments too weakly, to the slab and to each other. A star marks what is adsorbed. Energies are electronic, with no zero-point energy unless they say so. PET-MAD ran with D3 dispersion. The slab is Mo84, with its lowest 42 atoms held, in a cell of 1.20 nm² by 25 Å, with a dipole correction. Its k-mesh is 2×2 shifted for structures and 3×3 shifted for energies, which are extrapolated from a Gaussian smearing of 0.2 eV. Each energy had a search for lower electronic states. rev-vdW-DF2's also tested for a magnet, and the other methods have spin only where it found one. Each layer is the lowest that was found with every copy whole and touching the slab, and with no atom of the slab over about 1.8 Å from its site. It has to repeat with the cell, so an order that doesn't fit is missed. Copies may not come within bonding distance, of about 1.25 single bonds, except by metal, Si or B atoms, or as bare P. Nothing here tests a layer against breaking up, or against a compound of the film.", "known_errors": ["Against 9 binding energies of H, O and small molecules on Ru, Rh and Ir, derived from measurements, the mean absolute error was 0.33 eV (29% of the mean size) in rev-vdW-DF2, 0.49 (43%) in r²SCAN+rVV10, 0.33 (29%) in optB88-vdW and 0.29 (25%) in RPBE. In rev-vdW-DF2, all of them were too strong. RPBE's error is mostly that of NH₃ and two alkanes, which it binds too weakly or not at all. In rev-vdW-DF2, 7 differences between them of over 0.2 eV (0.61 on average) were 25% off, and 100% had the right sign. So rev-vdW-DF2 missed our pass mark (0.2 eV and 25%, with differences under 50% off and 85% right in sign). Trends between faces are barely tested. No measured case had a halogen, a precursor or a large ligand, or was on Mo or a compound.", "Against the 7 densest layers seen in vacuum on Ru and Rh, the mean absolute error was 0.10 of a layer (17% of the mean size) in rev-vdW-DF2, 0.14 (23%) in r²SCAN+rVV10, 0.10 (17%) in optB88-vdW and 0.08 (14%) in RPBE. Ours end where one more molecule binds by under 30 kT, partly at assumed temperatures, and Cl's and Br's were 56% and 31% too dense in rev-vdW-DF2, though slow sticking may limit the measured ones. Against 2 measured falls of binding with coverage on Ru, the mean absolute error was 0.18 eV (41% of the mean size) in rev-vdW-DF2, 0.15 (34%) in r²SCAN+rVV10, 0.18 (40%) in optB88-vdW and 0.07 (16%) in RPBE. So rev-vdW-DF2 met our pass mark (20% in the layers, and 0.2 eV and 50% in the falls). No measured case was of a large ligand, or on Mo or a compound.", "For 42 random fragments and faces, a search twice as long from another seed differed by 0.010 eV a copy on average over 216 counts (4% of their mean change with coverage), and 0.24 at worst, where no atom of the slab had moved by over 0.8 Å. Where one had, it was 0.037 eV a copy on average over 69 counts (11% of their mean change with coverage), and 0.23 at worst.", "In 54 random cases with no spin in the narrower cells, VASP's r²SCAN+rVV10 gave the changes in a copy's mean energy with coverage within 0.011 eV of this program's on average (2.4% of their mean size), and 0.05 eV at worst."], "search": "At each count the learned potential PET-MAD began 48 to 80 relaxations, of ordered and random arrangements and of changes to the lowest. Another learned potential also ranked the lowest, with short anneals. DFT relaxed up to 4 of each count, and a lower one may exist.", "reaction": "Mo(solid) → Mo*", "how_to_read": "A further copy's energy is the mean for those added since the row before. Structures have z from the clean slab's highest atom. Only the last listed copy vibrates, with everything else still, and it needn't be a typical one.", "clean_face_in_rev-vdW-DF2": {"sides_Å": [[11.78, 0.0], [-5.89, 10.2]], "repeats_of_its_smallest_cell": 7, "work_function_eV": 4.27, "highest_atoms_Å": "Mo 2.52 6.31 -1.44; Mo 5.88 3.40 -1.44; Mo 9.25 0.48 -1.44; Mo -1.69 4.86 -1.44; Mo 1.68 1.94 -1.44; Mo -0.85 9.23 -1.44; Mo 6.72 7.77 -1.44; Mo -0.01 6.80 -0.72; Mo 3.36 3.88 -0.72; Mo 6.73 0.97 -0.72; Mo 7.57 5.34 -0.72; Mo -0.85 2.43 -0.72; Mo -3.37 9.71 -0.72; Mo 4.20 8.26 -0.72; Mo 1.67 8.74 0.00; Mo 5.04 5.83 0.00; Mo 8.41 2.91 0.00; Mo -2.53 7.28 0.00; Mo 0.83 4.37 0.00; Mo 4.20 1.45 0.00; Mo -0.01 0.00 0.00"}, "layers": [{"copies": 1, "per_nm²": 0.8, "each_further_copy_eV": {"rev-vdW-DF2": 0.21, "r²SCAN+rVV10": 0.24, "optB88-vdW": 0.19, "RPBE": 0.17, "range": "0.07 eV, 35% of their mean size (0.05 eV without RPBE)", "signs": "agree"}, "in_rev-vdW-DF2": {"copies_by_their_bonds": {"Mo to 7 Mo": 1}, "bonds_to_the_slab_Å": {"Mo–Mo": "2.41 to 3.03"}, "mean_bader_charge_e": -0.17, "work_function_eV": 4.26, "largest_move_of_a_slab_atom_Å": 0.12, "the_last_copy's_wavenumbers_cm-1": "116 117 205", "structure_Å": "Mo -1.69 4.86 0.85"}}, {"copies": 4, "per_nm²": 3.3, "each_further_copy_eV": {"rev-vdW-DF2": 0.12, "r²SCAN+rVV10": 0.14, "optB88-vdW": 0.11, "RPBE": 0.1, "range": "0.04 eV, 34% of their mean size (0.03 eV without RPBE)", "signs": "agree"}, "mean_of_all_copies_eV": {"rev-vdW-DF2": 0.14, "r²SCAN+rVV10": 0.17, "optB88-vdW": 0.13, "RPBE": 0.12}, "in_rev-vdW-DF2": {"copies_by_their_bonds": {"Mo to 7 Mo": 4}, "bonds_to_the_slab_Å": {"Mo–Mo": "2.44 to 3.02"}, "to_the_nearest_other_copy_Å": "4.39 to 4.47", "mean_bader_charge_e": -0.13, "work_function_eV": 4.19, "largest_move_of_a_slab_atom_Å": 0.15, "the_last_copy's_wavenumbers_cm-1": "123 125 198", "structure_Å": "Mo 6.77 7.78 0.90; Mo -0.85 9.20 0.90; Mo -1.72 4.88 0.90; Mo 9.26 0.49 0.89"}}, {"copies": 7, "per_nm²": 5.8, "each_further_copy_eV": {"rev-vdW-DF2": -0.21, "r²SCAN+rVV10": -0.23, "optB88-vdW": -0.2, "RPBE": -0.2, "range": "0.03 eV, 14% of their mean size (0.03 eV without RPBE)", "signs": "agree"}, "mean_of_all_copies_eV": {"rev-vdW-DF2": -0.01, "r²SCAN+rVV10": 0.0, "optB88-vdW": -0.01, "RPBE": -0.02}, "in_rev-vdW-DF2": {"copies_by_their_bonds": {"Mo to 7 Mo": 7}, "bonds_to_the_slab_Å": {"Mo–Mo": "2.47 to 2.95"}, "to_the_nearest_other_copy_Å": "4.45", "mean_bader_charge_e": -0.1, "work_function_eV": 4.2, "largest_move_of_a_slab_atom_Å": 0.2, "the_last_copy's_wavenumbers_cm-1": "127 128 196", "structure_Å": "Mo 5.89 3.40 0.92; Mo 2.52 6.31 0.92; Mo 9.26 0.48 0.92; Mo 1.68 1.94 0.92; Mo 10.10 4.85 0.92; Mo 6.73 7.77 0.92; Mo -0.84 9.23 0.92"}}, {"copies": 9, "per_nm²": 7.5, "each_further_copy_eV": {"rev-vdW-DF2": 0.28, "r²SCAN+rVV10": 0.31, "optB88-vdW": 0.27, "RPBE": 0.27, "range": "0.04 eV, 14% of their mean size (0.04 eV without RPBE)", "signs": "agree"}, "mean_of_all_copies_eV": {"rev-vdW-DF2": 0.05, "r²SCAN+rVV10": 0.07, "optB88-vdW": 0.05, "RPBE": 0.04}, "in_rev-vdW-DF2": {"copies_by_their_bonds": {"Mo to 7 Mo": 7, "Mo to 4 Mo": 2}, "bonds_to_the_slab_Å": {"Mo–Mo": "2.41 to 3.05"}, "to_the_nearest_other_copy_Å": "2.64 to 4.44", "contacts_of_bonding_length_between_copies": {"Mo–Mo": 6}, "mean_bader_charge_e": -0.09, "work_function_eV": 4.21, "largest_move_of_a_slab_atom_Å": 0.26, "the_last_copy_is_bonded": "Mo to 7 Mo", "the_last_copy's_wavenumbers_cm-1": "138 140 182", "structure_Å": "Mo 5.90 3.41 0.97; Mo -1.69 4.83 0.99; Mo 2.53 6.31 0.95; Mo 2.52 -0.47 1.77; Mo -0.88 9.24 0.99; Mo 6.72 7.78 0.99; Mo 1.66 1.91 1.02; Mo 10.96 2.42 1.77; Mo 9.27 0.51 1.00"}}, {"copies": 11, "per_nm²": 9.2, "each_further_copy_eV": {"rev-vdW-DF2": 0.46, "r²SCAN+rVV10": 0.48, "optB88-vdW": 0.46, "RPBE": 0.42, "range": "0.06 eV, 13% of their mean size (0.02 eV without RPBE)", "signs": "agree"}, "mean_of_all_copies_eV": {"rev-vdW-DF2": 0.13, "r²SCAN+rVV10": 0.14, "optB88-vdW": 0.13, "RPBE": 0.11}, "in_rev-vdW-DF2": {"copies_by_their_bonds": {"Mo to 7 Mo": 7, "Mo to 4 Mo": 3, "Mo to 1 Mo": 1}, "bonds_to_the_slab_Å": {"Mo–Mo": "2.49 to 3.12"}, "to_the_nearest_other_copy_Å": "2.59 to 4.43", "contacts_of_bonding_length_between_copies": {"Mo–Mo": 15}, "mean_bader_charge_e": -0.08, "work_function_eV": 4.28, "largest_move_of_a_slab_atom_Å": 0.25, "the_last_copy_is_bonded": "Mo to 7 Mo", "the_last_copy's_wavenumbers_cm-1": "133 135 173", "structure_Å": "Mo -1.69 4.84 1.00; Mo 4.28 8.33 1.83; Mo 11.78 0.00 2.72; Mo 2.54 6.32 1.01; Mo -0.80 2.30 1.83; Mo 1.70 1.94 1.06; Mo 9.25 0.50 1.06; Mo 6.71 7.75 1.06; Mo 5.88 3.40 1.00; Mo 2.40 -0.46 1.83; Mo -0.86 9.24 1.01"}}, {"copies": 14, "per_nm²": 11.6, "each_further_copy_eV": {"rev-vdW-DF2": -0.32, "r²SCAN+rVV10": -0.33, "optB88-vdW": -0.31, "RPBE": -0.26, "range": "0.07 eV, 23% of their mean size (0.02 eV without RPBE)", "signs": "agree"}, "mean_of_all_copies_eV": {"rev-vdW-DF2": 0.03, "r²SCAN+rVV10": 0.04, "optB88-vdW": 0.03, "RPBE": 0.03}, "in_rev-vdW-DF2": {"copies_by_their_bonds": {"Mo to 7 Mo": 7, "Mo to 4 Mo": 7}, "bonds_to_the_slab_Å": {"Mo–Mo": "2.46 to 3.11"}, "to_the_nearest_other_copy_Å": "2.67", "contacts_of_bonding_length_between_copies": {"Mo–Mo": 21}, "mean_bader_charge_e": -0.12, "work_function_eV": 4.24, "largest_move_of_a_slab_atom_Å": 0.37, "the_last_copy_is_bonded": "Mo to 4 Mo", "the_last_copy's_wavenumbers_cm-1": "125 125 194", "structure_Å": "Mo 9.25 0.48 1.10; Mo 5.88 3.39 1.10; Mo 2.52 6.31 1.10; Mo -0.85 9.22 1.10; Mo 1.67 1.94 1.10; Mo -1.69 4.85 1.10; Mo 6.72 7.77 1.10; Mo -0.85 2.42 1.82; Mo 7.57 5.34 1.82; Mo 4.20 8.25 1.82; Mo 6.73 0.96 1.82; Mo 3.36 3.88 1.82; Mo -0.01 6.79 1.82; Mo -3.37 9.71 1.82"}}, {"copies": 16, "per_nm²": 13.3, "each_further_copy_eV": {"rev-vdW-DF2": 0.16, "r²SCAN+rVV10": 0.18, "optB88-vdW": 0.15, "RPBE": 0.12, "range": "0.06 eV, 39% of their mean size (0.03 eV without RPBE)", "signs": "agree"}, "mean_of_all_copies_eV": {"rev-vdW-DF2": 0.05, "r²SCAN+rVV10": 0.06, "optB88-vdW": 0.05, "RPBE": 0.04}, "in_rev-vdW-DF2": {"copies_by_their_bonds": {"Mo to 7 Mo": 7, "Mo to 4 Mo": 7, "Mo to 1 Mo": 2}, "bonds_to_the_slab_Å": {"Mo–Mo": "2.42 to 3.17"}, "to_the_nearest_other_copy_Å": "2.63 to 2.69", "contacts_of_bonding_length_between_copies": {"Mo–Mo": 33}, "mean_bader_charge_e": -0.09, "work_function_eV": 4.24, "largest_move_of_a_slab_atom_Å": 0.36, "the_last_copy_is_bonded": "Mo to 4 Mo", "the_last_copy's_wavenumbers_cm-1": "136 138 180", "structure_Å": "Mo 1.67 1.92 1.10; Mo -3.36 9.72 1.88; Mo 0.01 6.82 1.90; Mo 4.18 8.22 1.92; Mo 6.72 0.94 1.90; Mo -0.84 2.43 1.85; Mo 7.53 5.35 1.90; Mo 1.70 8.73 2.67; Mo 6.77 7.80 1.14; Mo -0.88 9.24 1.13; Mo -1.69 4.85 1.11; Mo 9.27 0.53 1.14; Mo 2.49 6.27 1.16; Mo 5.05 5.85 2.68; Mo 5.89 3.37 1.13; Mo 3.35 3.89 1.89"}}, {"copies": 21, "per_nm²": 17.5, "each_further_copy_eV": {"rev-vdW-DF2": -0.11, "r²SCAN+rVV10": -0.13, "optB88-vdW": -0.1, "RPBE": -0.11, "range": "0.03 eV, 27% of their mean size (0.03 eV without RPBE)", "signs": "agree"}, "mean_of_all_copies_eV": {"rev-vdW-DF2": 0.01, "r²SCAN+rVV10": 0.02, "optB88-vdW": 0.01, "RPBE": 0.01}, "in_rev-vdW-DF2": {"copies_by_their_bonds": {"Mo to 4 Mo": 7, "Mo to 7 Mo": 7, "Mo to 1 Mo": 7}, "bonds_to_the_slab_Å": {"Mo–Mo": "2.46 to 3.20"}, "to_the_nearest_other_copy_Å": "2.67", "contacts_of_bonding_length_between_copies": {"Mo–Mo": 63}, "mean_bader_charge_e": -0.03, "work_function_eV": 4.21, "largest_move_of_a_slab_atom_Å": 0.27, "the_last_copy_is_bonded": "Mo to 4 Mo", "the_last_copy's_wavenumbers_cm-1": "176 177 191", "structure_Å": "Mo 3.35 3.88 2.01; Mo 5.88 3.39 1.29; Mo 6.72 7.77 1.29; Mo 2.51 6.31 1.29; Mo -0.01 -0.01 2.73; Mo -2.53 7.28 2.73; Mo 1.68 8.74 2.73; Mo 8.41 2.91 2.73; Mo 0.83 4.37 2.73; Mo 4.20 1.45 2.73; Mo -3.38 9.71 2.01; Mo 6.72 0.96 2.01; Mo -0.01 6.79 2.01; Mo -1.69 4.85 1.29; Mo 1.67 1.94 1.29; Mo 9.25 0.48 1.29; Mo -0.85 2.42 2.01; Mo -0.85 9.22 1.29; Mo 5.04 5.82 2.73; Mo 4.20 8.25 2.01; Mo 7.56 5.34 2.01"}}, {"copies": 22, "per_nm²": 18.3, "each_further_copy_eV": {"rev-vdW-DF2": 5.35, "r²SCAN+rVV10": 5.96, "optB88-vdW": 5.18, "RPBE": 5.43, "range": "0.78 eV, 14% of their mean size (0.78 eV without RPBE)", "signs": "agree"}, "mean_of_all_copies_eV": {"rev-vdW-DF2": 0.25, "r²SCAN+rVV10": 0.29, "optB88-vdW": 0.25, "RPBE": 0.25}, "in_rev-vdW-DF2": {"copies_by_their_bonds": {"Mo to 1 Mo": 10, "Mo to 7 Mo": 6, "Mo to 3 Mo": 3, "Mo to 4 Mo": 3}, "bonds_to_the_slab_Å": {"Mo–Mo": "2.45 to 3.31"}, "to_the_nearest_other_copy_Å": "2.42 to 2.69", "contacts_of_bonding_length_between_copies": {"Mo–Mo": 72}, "mean_bader_charge_e": -0.02, "work_function_eV": 4.33, "largest_move_of_a_slab_atom_Å": 0.28, "the_last_copy_is_bonded": "Mo to 3 Mo", "the_last_copy's_wavenumbers_cm-1": "149 168 191", "structure_Å": "Mo 0.64 4.56 2.78; Mo 2.72 3.16 1.81; Mo 6.23 6.00 2.73; Mo -1.69 4.62 1.21; Mo 2.50 6.27 1.25; Mo 5.69 3.51 1.21; Mo 7.64 3.81 2.72; Mo -0.88 9.25 1.25; Mo 6.91 7.88 1.22; Mo 0.11 2.21 1.79; Mo 4.46 1.56 2.78; Mo 11.70 -0.25 2.78; Mo 4.21 8.12 2.01; Mo -2.94 6.17 2.70; Mo 1.69 8.74 2.72; Mo -0.12 6.86 2.02; Mo -2.81 8.59 2.80; Mo 9.68 2.48 2.78; Mo 6.83 1.03 2.01; Mo 3.40 10.70 1.25; Mo 4.03 4.97 2.79; Mo 2.24 0.43 1.79"}}], "denser_layers": "The search stopped once further copies bound over 3.5 eV more weakly than a lone one on PET-MAD. Beyond 21 in the cell further copies bind over 3.5 eV more weakly than a lone one in rev-vdW-DF2, so those rows are forced packings. A real layer may saturate well before that.", "unevenness": "In rev-vdW-DF2 these counts lie above patches of a thinner and a denser layer: 4 (0.59 eV a cell), 9 (0.52 eV a cell), 11 (1.40 eV a cell), 14 (0.38 eV a cell), 16 (0.65 eV a cell). Either the copies gather into islands, or the cell or the search missed a lower arrangement.", "whether_the_methods_agree_on_further_copies": {"margin_eV": 0.05, "on_each_member's_sign": {"agree": 9, "disagree": 0}, "on_each_pair's_order": {"agree": 34, "disagree": 0, "too_close_to_tell": 2}}, "run_times": ["a search for a fragment's layers with the learned potential PET-MAD (109 atoms): 1,688 s on 16 vCPUs (AMD EPYC).", "anneals by molecular dynamics, and relaxations with a learned potential, and not DFT, 9 runs (85 to 106 atoms): 74 to 152 s each on one shared H100.", "relaxations with a learned potential, and not DFT, 9 runs (85 to 106 atoms): 1 to 2 s each on one shared H100.", "rev-vdW-DF2 relaxation of a slab in our DFT code, 26 runs (84 to 106 atoms): 61 to 750 s each on 16 vCPUs (AMD EPYC, Intel Xeon).", "rev-vdW-DF2 single point on a slab in our DFT code, with a search for lower electronic states, 11 runs (84 to 106 atoms): 55 to 1,941 s each on 16 vCPUs (AMD EPYC, Intel Xeon).", "r²SCAN+rVV10 single point on a slab in our DFT code, with a search for lower electronic states, 10 runs (84 to 106 atoms): 183 to 363 s each on 16 vCPUs (AMD EPYC, Intel Xeon).", "optB88-vdW single point on a slab in our DFT code, with a search for lower electronic states, 10 runs (84 to 106 atoms): 81 to 190 s each on 16 vCPUs (AMD EPYC, Intel Xeon).", "RPBE single point on a slab in our DFT code, with a search for lower electronic states, 10 runs (84 to 106 atoms): 57 to 261 s each on 16 vCPUs (AMD EPYC, Intel Xeon).", "rev-vdW-DF2 force constants of an adsorbate by finite differences in our DFT code, 9 runs (85 to 106 atoms): 116 to 396 s each on 16 vCPUs (AMD EPYC, Intel Xeon)."]}